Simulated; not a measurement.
{"formula": "KNdGeS4", "space_group": "P2_1", "property": "dielectric response", "method": {"name": "r²SCAN perturbation theory for the field, and r²SCAN+rVV10 finite displacements for the vibrations, at 0 K", "program": "our DFT code", "known_error": "In our tests against measurements, in r²SCAN, electronic permittivities of main-group and closed-shell compounds were typically 4% too high (65 crystals), and static ones under 20 were 4% off (85, mostly measured at room temperature), but no tested crystal had 4f in the core without being an oxide."}, "notes": ["The indices and the reflectance, at normal incidence, hold well below the gap and above the vibrations, and the polarisability is by Clausius and Mossotti's relation. A single permittivity is a mean over directions, and the single index and the reflectance follow from the mean electronic permittivity. The principal indices are listed lowest first, and the birefringence is their spread.", "Tensors have x along a and y in the plane of a and b, and a Born tensor is that of the atom at its site's listed position, with a row for each direction of the field. An element's sites are numbered in the structure's order.", "The listed frequencies are harmonic, at Γ and transverse, with each degenerate set given once. Stability away from Γ wasn't calculated.", "The static permittivity is for a cell that keeps its shape, so it leaves out any part from a piezoelectric strain.", "The remaining notes are on the crystal's structure and ground state.", "Nd is calculated as trivalent, with its 4f electrons held in the core, so their moment and levels are left out. Its PAW file is pslibrary's, regenerated with an added f projector that was set by agreement with VASP.", "The gap in r²SCAN+rVV10 is usually too narrow, but the 4f levels that are left out, above all Pr's and Tb's, can really lie inside a wide gap, and make the real one narrower still."], "values": {"static_permittivity": 9.5, "electronic_permittivity": 4.57, "ionic_permittivity": 4.92, "refractive_index": 2.14, "principal_refractive_indices": [1.963, 2.193, 2.248], "birefringence": 0.285, "reflectance_below_the_gap": 0.132, "electronic_polarisability_Å3_per_formula_unit": 23.4, "static_permittivity_tensor": [[10.9, 0, -0.06], [0, 11.1, 0], [-0.06, 0, 6.45]], "electronic_permittivity_tensor": [[5.05, 0, -0.06], [0, 4.81, 0], [-0.06, 0, 3.86]], "born_charges_e": [{"site": "K", "mean": 1.35, "tensor": [[1.16, 0, -0.01], [-0.01, 1.17, 0.01], [-0.09, -0.02, 1.73]]}, {"site": "Nd", "mean": 3.45, "tensor": [[4.47, -0.01, -0.17], [0, 3.62, -0.06], [0.11, 0.16, 2.25]]}, {"site": "Ge", "mean": 2.33, "tensor": [[2.94, 0.06, -0.01], [0.03, 2.45, 0.35], [-0.33, 0.02, 1.58]]}, {"site": "S1", "mean": -1.74, "tensor": [[-2.38, 0.07, 0.14], [0.1, -1.07, 0.03], [0.3, 0.09, -1.76]]}, {"site": "S2", "mean": -1.84, "tensor": [[-2.28, 0.37, -0.2], [0.34, -1.84, -0.34], [-0.15, -0.16, -1.41]]}, {"site": "S3", "mean": -1.75, "tensor": [[-1.95, 0.08, 0.05], [-0.03, -2.1, 0.2], [0.06, 0.08, -1.22]]}, {"site": "S4", "mean": -1.79, "tensor": [[-1.96, 0.02, 0.21], [-0.09, -2.23, 0.3], [0.1, 0.19, -1.17]]}], "infrared_active_frequencies_cm-1": [72, 74, 74, 80, 81, 82, 88, 90, 106, 107, 117, 121, 126, 131, 135, 142, 147, 149, 157, 173, 186, 195, 197, 206, 216, 230, 233, 247, 247, 263, 274, 377, 380, 381, 384, 399, 405, 421, 423], "permittivity_that_each_adds": [0.14, 0.18, 0.03, 0.13, 0.02, 0.04, 0.24, 0.69, 0.01, 0.02, 0.02, 0.01, 0.09, 0.0, 0.56, 0.74, 0.0, 0.0, 0.16, 0.02, 0.03, 0.02, 0.48, 0.06, 0.03, 0.11, 0.53, 0.01, 0.12, 0.0, 0.06, 0.01, 0.02, 0.14, 0.0, 0.02, 0.06, 0.14, 0.0], "other_optical_frequencies_cm-1": [], "highest_polar_longitudinal_frequency_cm-1": 444}, "structure": {"cell": {"a": 6.591, "b": 6.696, "c": 8.566, "beta": 107.71}, "sites": [["K", "2a", 0.2331, 0, 0.4353], ["Nd", "2a", 0.2706, 0.0131, 0.9467], ["Ge", "2a", 0.2804, 0.4831, 0.1843], ["S", "2a", 0.0823, 0.4804, 0.3467], ["S", "2a", 0.0818, 0.4322, 0.9273], ["S", "2a", 0.4767, 0.7433, 0.7693], ["S", "2a", 0.4833, 0.7525, 0.2157]], "relaxed_in": "r²SCAN+rVV10", "starting_structure": "a calculated one from the Materials Project"}, "ground_state": {"method": "r²SCAN+rVV10", "program": "our DFT code", "energy_above_hull_meV_per_atom": 0, "magnetic_order_without_4f_moments": "none"}, "notes_on_the_results": {"notes": ["Of the 4.92 that the ions add to the mean permittivity, 0.74 comes from the vibration at 142 cm⁻¹ (kinetic energy 46% Nd, 31% S and 22% Ge), 0.69 from that at 90 cm⁻¹ (39% S, 27% Nd, 19% K and 14% Ge) and 0.56 from that at 135 cm⁻¹ (82% K and 11% S). The lowest vibration that adds 0.1 or more is at 72 cm⁻¹ (78% K and 11% Nd), and adds 0.14. The polar vibrations' mean frequency, weighted by what each adds and taken over inverse squares, is 122 cm⁻¹.", "The lowest optical vibration's kinetic energy is 78% K and 11% Nd, and the highest one's 65% S and 35% Ge."]}, "run_times": {"this_property": ["Our DFT code, r²SCAN+rVV10 finite-difference Γ-point phonons with their ground state (14 atoms, 48 k-points): 25 min on 16 vCPUs (AMD EPYC).", "Our DFT code, r²SCAN DFPT permittivity and Born charges with their ground state (14 atoms, 48 k-points, 128-point k-mesh for the field's response in a reduced basis, 384-point k-mesh for the sum of the electric susceptibility): 2.5 min on 16 vCPUs (AMD EPYC).", "Together these used 7.2 vCPU-hours."]}}